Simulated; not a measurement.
{"formula": "Ca2Cu2HfS5", "space_group": "C2/m", "property": "refractive index and optical absorption", "method": {"name": "r²SCAN by independent particles, moved to HSE06's gap, without excitons, local fields, phonons or spin–orbit coupling", "program": "dft", "known_error": "In our tests on 54 crystals with direct gaps over 1.2 eV, it missed the refractive index measured below the gap by 3% on average, while Abbe numbers were about a quarter too high, and absorption near the edge was often only half the measured."}, "notes": ["The onsets share the error of HSE06's gap. In our tests on nine compounds of Cu with an early transition metal, HSE06 was usually too wide, by 0.3 eV on average, and in two such oxides of Ag it was within 0.25.", "Coordinates of k are in the reciprocal axes of the conventional cell.", "The remaining notes are on the crystal's structure and ground state.", "r²SCAN puts Cu's and Ag's filled d levels too high, so such a compound's gap is typically 0.6 to 1.1 eV too narrow, and can close."], "caution": "Some of these results are doubtful; see the notes after them.", "structure": {"cell": {"a": 12.538, "b": 3.761, "c": 9.156, "beta": 116.61}, "sites": [["Ca", "4i", 0.1669, 0, 0.7069], ["Cu", "4i", 0.4364, 0, 0.7011], ["Hf", "2a", 0, 0, 0], ["S", "2d", 0, 0.5, 0.5], ["S", "4i", 0.1654, 0, 0.2931], ["S", "4i", 0.3837, 0, 0.0624]], "relaxed_in": "r²SCAN", "starting_structure": "a calculated one, made by putting other elements into a structure from the Materials Project or the Crystallography Open Database and relaxing it with the learned potential PET-OMat"}, "values": {"refractive_index_at_long_wavelengths": 2.7, "electronic_permittivity": 7.28, "refractive_index_at_589_nm": 2.86, "refractive_index_at_589_nm_by_polarisation": {"at 12° from a": 2.7, "along b": 2.94, "at 15° from c": 2.94}, "birefringence_at_long_wavelengths": 0.181, "birefringence_at_589_nm": 0.24, "abbe_number": null, "onset_of_direct_absorption_at_1_per_μm_eV": 1.27, "onset_above_band_gap_eV": 0.24, "onset_of_direct_absorption_at_10_per_μm_eV": 2.95, "direct_absorption_at_589_nm_per_μm": 4.2, "efficiency_of_an_ideal_solar_cell_0.5_μm_thick_by_direct_absorption_percent": 22.7}, "ground_state": {"method": "r²SCAN", "program": "dft", "energy_above_hull_meV_per_atom": 18, "magnetic_order": "none"}, "notes_on_the_results": {"notes": ["Every transition is moved up by 0.65 eV, which makes the least direct gap 1.26 eV, as in HSE06. The band gap in HSE06 is 1.02 eV, and without phonons nothing is absorbed between the two.", "The transition across r²SCAN's least direct gap, at the zone-boundary point k = (1, 0, 0), is weak: its Kane energy 2|p|²/m is 0.29 eV, as a mean over polarisations. That is summed over the 2 transitions within about 0.03 eV of the lowest. The first transition at that point whose mean Kane energy is 1 eV or more lies 2.39 eV higher.", "Some polarisation reaches 1 per μm at 1.26 eV, and at 1.53 eV all of them do, a spread of 0.27 eV. The first polarisation lies at 17° from c and the last perpendicular to the bc plane, 74° apart.", "Up to 8 eV, the mean ε₂, smoothed, has peaks of 1.2 at 2.0 eV, 7.5 at 3.2 eV, 7.8 at 5.5 eV and 7.3 at 7.3 eV.", "Light of 589 nm lies above the direct gap, so the index there is the real part of a complex one, which we haven't tested and which can change fast with the wavelength. The mean index rises by 0.1239 from 656 to 486 nm, for an Abbe number of 15.0, which doesn't count, since the crystal absorbs at or near those wavelengths.", "Sunlight (AM1.5G) offers 46.9 mA/cm² above the band gap of 1.02 eV, of which a film 500 nm thick on a mirror, with no reflection at its front, absorbs 34.0 by direct transitions. With only the radiative loss of a perfect absorber with that gap, a film's efficiency would be 22.7%. That is as uncertain as the absorption near the edge.", "The shift exceeds the gap that it corrects, so the strength of the absorption near the edge is uncertain."]}, "run_times": {"this_property": ["HSE06 single point with band energies (10 atoms, 108 k-points, bands at 4 k-points): 36 s on 16 vCPUs (AMD EPYC).", "r²SCAN single point with independent-particle optics, 2 runs (10 atoms, 200 k-points): 27 s (1 k-point for the optics, 30 empty bands) and 15 min (53 empty bands) on 4 vCPUs (AMD EPYC).", "Together these used 73 vCPU-minutes."]}}